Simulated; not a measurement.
{"formula": "GaAl2N3", "space_group": "Cc", "property": "Seebeck coefficient against doping and temperature", "of": {"carriers": "electrons"}, "method": {"name": "Boltzmann equation at a constant relaxation time, on r²SCAN's bands with spin–orbit coupling", "program": "The DFT code and BoltzTraP2 26.3.1", "known_error": "In our only tests with gaps over 1 eV in r²SCAN, on three oxides and TiCoSb, whose gaps reach 2.2 eV, it fell short of all 14 measured coefficients, typically by a third."}, "notes": ["BoltzTraP2 interpolated the bands from 614 k-points that symmetry leaves distinct, and misses further points near the edges by about 1 meV.", "Each mass is that of one parabolic band with as many electrons and the same conductivity or Seebeck coefficient.", "The values without an axis are for grains of all orientations side by side. In so low a symmetry the axes are the conductivity's principal ones, which are found anew at each doping and temperature.", "While one sign of carrier conducts, the coefficient depends on how the relaxation time changes with energy, and not on its length. The second set of values has scattering in proportion to the density of states, which in doped crystals missed measurements by more, nearly always falling short, and sometimes had the wrong sign.", "Doping only moves the Fermi level in the static crystal's bands, which is crude at 10²¹ per cm³. Phonon drag and polarons are left out, and whether the crystal can be so doped or so heated isn't calculated.", "The remaining notes are on the crystal's structure and ground state.", "The gap in r²SCAN is typically 20 to 30% too narrow, by our tests."], "values": {"net_doping_per_cm3": [1e+18, 1e+19, 1e+20, 1e+21], "seebeck_coefficient_microvolt_per_K": {"300 K": [-373, -206, -104, -30], "600 K": [-530, -339, -177, -58], "900 K": [-608, -412, -229, -85]}, "seebeck_coefficient_with_scattering_by_density_of_states_microvolt_per_K": {"300 K": [-273, -97, -42, -18], "600 K": [-398, -210, -89, -36], "900 K": [-487, -294, -139, -53]}, "seebeck_coefficient_by_axis_microvolt_per_K": {"best conducting": {"300 K": [-374, -206, -104, -30], "600 K": [-533, -342, -178, -59], "900 K": [-610, -414, -230, -85]}, "second": {"300 K": [-375, -208, -103, -29], "600 K": [-530, -338, -175, -58], "900 K": [-605, -409, -226, -86]}, "third": {"300 K": [-369, -202, -104, -30], "600 K": [-529, -338, -177, -58], "900 K": [-609, -413, -231, -83]}}, "conductivity_over_relaxation_time_1e18_per_ohm_m_s": {"300 K": [0.095, 0.92, 8.0, 70], "600 K": [0.084, 0.83, 7.8, 69], "900 K": [0.078, 0.78, 7.5, 69]}, "conductivity_over_relaxation_time_by_axis_1e18_per_ohm_m_s": {"best conducting": {"300 K": [0.097, 0.94, 8.3, 74], "600 K": [0.086, 0.85, 8.1, 74], "900 K": [0.081, 0.81, 7.9, 73]}, "second": {"300 K": [0.096, 0.94, 8.2, 68], "600 K": [0.086, 0.84, 7.9, 68], "900 K": [0.079, 0.79, 7.6, 67]}, "third": {"300 K": [0.093, 0.88, 7.5, 67], "600 K": [0.08, 0.78, 7.3, 67], "900 K": [0.074, 0.74, 7.1, 66]}}, "fermi_level_above_the_conduction_band_bottom_eV": {"300 K": [-0.04, 0.04, 0.15, 0.44], "600 K": [-0.15, -0.03, 0.12, 0.44], "900 K": [-0.31, -0.12, 0.08, 0.43]}, "conductivity_mass_in_electron_masses": {"300 K": [0.3, 0.31, 0.35, 0.4], "600 K": [0.34, 0.34, 0.36, 0.41], "900 K": [0.36, 0.36, 0.37, 0.41]}, "seebeck_mass_in_electron_masses": {"300 K": [0.39, 0.47, 0.81, 0.99], "600 K": [0.67, 0.7, 0.84, 0.99], "900 K": [0.81, 0.82, 0.88, 0.99]}, "highest_power_factor_over_relaxation_time_1e10_W_per_m_K2_s": {"300 K": 8.8, "600 K": 28, "900 K": 53}, "doping_at_that_power_factor_per_cm3": {"300 K": 1e+20, "600 K": 3e+20, "900 K": 5e+20}, "seebeck_coefficient_at_that_power_factor_microvolt_per_K": {"300 K": -89, "600 K": -112, "900 K": -121}, "with_a_coefficient_of_at_least_100_microvolt_per_K": {"highest_power_factor_over_relaxation_time_1e10_W_per_m_K2_s": {"300 K": 8.7}, "doping_at_that_power_factor_per_cm3": {"300 K": 1e+20}, "seebeck_coefficient_at_that_power_factor_microvolt_per_K": {"300 K": -100}}, "gap_of_these_bands_eV": 3.85}, "structure": {"cell": {"a": 5.403, "b": 9.359, "c": 5.404, "beta": 109.48}, "sites": [["Ga", "4a", 0, 0.0844, 0], ["Al", "4a", 0, 0.2512, 0.4998], ["Al", "4a", 0.4993, 0.0831, 0.4998], ["N", "4a", 0.3692, 0.4123, 0.118], ["N", "4a", 0.3716, 0.245, 0.6281], ["N", "4a", 0.3837, 0.083, 0.1286]], "relaxed_in": "r²SCAN", "starting_structure": "a calculated one from the Alexandria database"}, "ground_state": {"method": "r²SCAN", "program": "dft", "energy_above_hull_meV_per_atom": 18, "magnetic_order": "none"}, "notes_on_the_results": {"notes": ["The bands have a gap of 3.85 eV, against a gap of 3.86 eV without spin–orbit coupling.", "Within 0.3 eV of their bottom, the conduction bands have minima at Γ (one valley), at the zone-boundary point k = (0, 1, 0) (one valley, 0.07 eV higher) and at the zone-boundary point k = (0.5, 0.5, −0.5) (2 valleys, 0.11 eV higher). Here k is in the reciprocal axes of the conventional cell. Valleys with a barrier of under 15 meV between them count as one.", "The highest power factor is sought among the dopings of 10¹⁷ to 10²¹ per cm³ that give the coefficient the carriers' own sign, and leave the Fermi level within 0.5 eV of the gap. At 300 K its coefficient is under 100 μV/K in size, so the carriers' own conduction of heat would leave a poor thermoelectric.", "The remaining notes are on the crystal's structure and ground state.", "Another structure of this formula, one from the Materials Project in space group Cm, lies 12 meV per atom below the crystal."]}, "run_times": {"this_property": ["r²SCAN+SOC single point with band energies, 3 runs (12 atoms, 80 k-points): from 14 s (bands at 94 k-points) to 38 s (bands at 298 k-points) on 16 vCPUs (AMD EPYC), summing to 86 s.", "BoltzTraP2, band interpolation and Boltzmann transport (12 atoms, 16 bands, 614 irreducible k-points): 14 s on 4 vCPUs (AMD EPYC).", "BoltzTraP2, band interpolation and search for valleys (12 atoms, 16 bands, 614 irreducible k-points): 7 s on 4 vCPUs (AMD EPYC).", "Together these used 24 vCPU-minutes."]}}